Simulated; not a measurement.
{"formula": "ZnSn2O5", "space_group": "Cmcm", "property": "relaxed structure and formation energy", "method": {"name": "r²SCAN", "program": "dft", "known_error": "On oxides and halides in our tests, it missed measured formation enthalpies by 0.07 eV per atom and volumes by 1% on average. Its competing phases and elements may have used any of our builds. Put on one zero, their energies agreed within 0.13 meV per atom in nine of ten, but about one magnetic run in fifty ended in another state."}, "notes": ["A learned potential took the relaxation's first steps, and DFT finished it. No distortion of lower symmetry was looked for, except any that an order of spins or orbitals brings, so the crystal may be unstable against one.", "The values with spin–orbit coupling rest on a further run, with no atom moved. All the others leave it out.", "The hull is built from a list of measured and predicted phases of these elements, in the same method. Most of those were relaxed by a learned potential and then loosely by DFT, which in a few left the potential's cell as it was.", "A label such as O1 counts that element's sites, in the structure's order.", "The formation energy is relative to hcp Zn, grey Sn and O₂ molecules.", "The relaxed crystal is itself among the listed phases, one from the Materials Project.", "The gap of an oxide of Zn, Cd, In or tetravalent Sn in r²SCAN is often half the real one."], "structure": {"cell": {"a": 3.937, "b": 10.326, "c": 10.28}, "sites": [["Zn", "4c", 0, 0.1823, 0.25], ["Sn", "8f", 0, 0.1368, 0.567], ["O", "4c", 0, 0.7752, 0.25], ["O", "8f", 0, 0.0513, 0.1135], ["O", "8f", 0, 0.3076, 0.06]], "relaxed_in": "r²SCAN", "before_relaxation": {"source": "a calculated one from the Alexandria database", "space_group": "Cmcm", "cell": {"a": 3.991, "b": 10.503, "c": 10.424}, "sites": [["Zn", "4c", 0, 0.1822, 0.25], ["Sn", "8f", 0, 0.1363, 0.5668], ["O", "4c", 0, 0.7755, 0.25], ["O", "8f", 0, 0.0511, 0.1133], ["O", "8f", 0, 0.306, 0.061]]}}, "values": {"formation_energy_eV_per_atom": -1.725, "energy_above_hull_meV_per_atom": 85, "cohesive_energy_eV_per_atom": 4.5, "band_gap_eV": 1.63, "gap_is_direct": false, "least_direct_gap_eV": 1.84, "density_g_per_cm3": 6.08, "volume_Å3_per_atom": 13.06, "magnetic_order": "none", "formation_energy_with_spin_orbit_eV_per_atom": -1.72, "band_gap_with_spin_orbit_eV": 1.63, "least_direct_gap_with_spin_orbit_eV": 1.84, "dimensions_of_bonding": 3, "is_polar": false, "nearest_neighbours_Å": {"Zn–O": 1.95, "Sn–O": 2.0}, "neighbours": {"Zn": "6 O (2 at 1.95, 2 at 2.19 and 2 at 2.34 Å, the nearest two 92° apart)", "Sn": "6 O at 2.00 to 2.19 Å", "O1": "2 Sn at 2.09 Å and 2 Zn at 2.19 Å", "O2": "1 Zn at 1.95 Å and 2 Sn at 2.00 and 2.05 Å", "O3": "3 Sn (2 at 2.05 and 1 at 2.19 Å) and 1 Zn at 2.34 Å"}, "shortest_distances_of_other_pairs_Å": {"Sn–Sn": 3.14, "Zn–Sn": 3.29, "Zn–Zn": 3.94}, "lowest_mixture_of_other_formulas": [{"formula": "SnO2", "space_group": "P4_2/mnm", "share_of_atoms": 0.75, "formation_energy_eV_per_atom": -1.869, "structure_is_from": "the Materials Project"}, {"formula": "ZnO", "space_group": "P6_3mc", "share_of_atoms": 0.25, "formation_energy_eV_per_atom": -1.636, "structure_is_from": "the Materials Project"}], "energy_above_that_mixture_meV_per_atom": 85}, "notes_on_the_results": {"notes": ["Through its 6 O, Zn shares edges with 6 Sn, and corners with 2 Zn (Zn–O–Zn 128°) and 2 Sn. Through its 6 O, Sn shares edges with 3 Zn and 3 Sn, and corners with 1 Zn and 3 Sn (Sn–O–Sn 128 to 147°).", "Learned potentials relaxed some other structures of this formula and put them higher, and DFT didn't calculate them. The nearest is in space group P-1, and is estimated to lie about 120 meV per atom higher.", "No moments survive from a start with parallel spins.", "The band gap is indirect, from a point near k = (0.2, 1, 0) to Γ. The least direct gap lies at Γ. Here k is in the reciprocal axes of the conventional cell."]}, "run_times": {"relaxation_and_ground_state": ["The learned potential PET-MAD, first guess at the structure, which DFT may not use (16 atoms): 13 s on 4 vCPUs (AMD EPYC).", "r²SCAN single point, 3 runs (16 atoms): from 7 s (30 k-points) to 14 s (180 k-points) on 4 vCPUs (Intel Xeon), summing to 35 s.", "r²SCAN relaxation (16 atoms, 48 k-points, 5 steps): 15 s on 4 vCPUs (Intel Xeon Platinum 8259CL).", "r²SCAN single point with band energies, 2 runs (16 atoms, 48 k-points): 12 s (bands at 83 k-points) and 15 s (bands at 23 k-points) on 4 vCPUs (Intel Xeon).", "r²SCAN+SOC single point with band energies (16 atoms, 30 k-points, bands at 12 k-points): 24 s on 4 vCPUs (Intel Xeon 6975P-C).", "Together these used 7.6 vCPU-minutes."]}}